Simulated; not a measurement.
{"property": "adsorption energy", "adsorbate": "CoCp(CO)2", "adsorbate_name": "dicarbonyl(cyclopentadienyl)cobalt", "adsorbate_formula": "C7H5CoO2", "surface": "bare MgO(100)", "series": ["Adsorption of CoCp(CO)2 on bare oxides, changing the oxide"], "definition": "The energy of the slab with one adsorbate, less those of the relaxed clean slab and the free adsorbate, so that a negative one means binding. It has no zero-point, thermal or spin–orbit term.", "method": "Plane-wave PAW DFT, with a dipole correction and Gaussian smearing of 0.01 eV, extrapolated to none. r²SCAN+rVV10 relaxed the slabs at a cutoff of 570 eV with the Γ point. rev-vdW-DF2, RPBE-D3, HSE06-D3 and ωB97M-V are self-consistent single points on those structures, at 510 eV (570 for ωB97M-V). D3 is the dftd3 library's, with zero damping for RPBE and Becke–Johnson damping for HSE06. The free adsorbate is in a box, at Γ, relaxed from a conformer that the learned potential OrbMol chose. The DFT code's cutoffs are the middle of a smooth edge, and its single points have its search for lower electronic states. The slab's runs have no spin, and that with the adsorbate was tested for a magnetic state.", "slab": "The slab was cut from the bulk crystal, with 3 planes, of which the lowest is held. Its back is bare and relaxed. Its cell has 48 Mg and 48 O, and one adsorbate on one side, which is 0.71 per nm².", "search": "The learned potential PET-MAD with D3 and another learned potential proposed poses from 240 starts and 48 further moves. DFT took a few steps in 14 trials, and went on to relax 4. The search was for the whole molecule, and didn't look for its reactions, whose products may lie much lower. A further search with PET-MAD, from 80 more starts, let the molecule's ligands slip on its metal, and DFT's trials include its best whole poses. Starts were put in contact, so a barrier may lie between the gas and a structure here.", "known_errors": "Against 25 measured energies of small molecules on bare MgO, TiO₂ and ZnO, r²SCAN+rVV10 passed our check. It missed them by 0.12 eV on average (20% of their mean), always binding too strongly, and changes between like cases by 0.08 eV (23%). The other methods' errors in the energies were 9% in rev-vdW-DF2, 17% in RPBE-D3, 24% in HSE06-D3 and 19% in ωB97M-V. None of those adsorbates had Co, so this case counts as unchecked. In 76 adsorptions of molecules on silicon and, less often, its oxide and nitride, mostly weak ones, the mean differences from our values corrected to CCSD(T) were 8% (0.05 eV) for r²SCAN+rVV10, 10% for rev-vdW-DF2, 12% for ωB97M-V, 15% for RPBE-D3 and 17% for HSE06-D3. In 70 random cases, two searches that were at least as thorough as this one differed by over 0.05 eV in five (by up to 1.2 eV, or about 50%), and in a sixth only one of them found a minimum with the molecule whole. So a lower structure is missed in a few per cent or more. In 25 cases, 1.3 to 2 times the area moved the energy by 0.02 eV on average (1%), and 0.19 at most. In 27 cases on nine crystalline faces, a slab half as thick again moved it by 0.01 eV on average (1%) and 0.08 at most, but on rutile TiO₂(110) the thickness moved it by up to 0.3 eV (12%).", "adsorption_energy_eV": {"r²SCAN+rVV10": -0.79, "rev-vdW-DF2": -0.57, "RPBE-D3": -0.72, "HSE06-D3": -0.95, "ωB97M-V": -0.76}, "agreement": "The 5 functionals agree on the sign. They span 0.38 eV, or 48% of r²SCAN+rVV10's value.", "log10_of_the_desorption_rate_per_s": {"about": "Only an estimate, which takes the binding energy for the barrier. Its prefactor of 1e16 per second is assumed, and could be off by two or three powers of ten. Each 0.1 eV of error in the energy is about another, and r²SCAN+rVV10 mostly binds too strongly, so the true rate is probably higher, and may lie outside the range. A reaction may come first.", "150 °C": {"r²SCAN+rVV10": 7, "range_over_the_functionals": [5, 9]}, "300 °C": {"r²SCAN+rVV10": 9, "range_over_the_functionals": [8, 11]}}, "in_r²SCAN+rVV10": {"geometry": {"about": "A bond here is a distance within 0.4 Å of the sum of two covalent radii, or 0.3 Å with H.", "binding": "2 of its O are each bonded to 1 Mg of the surface.", "bonds_to_the_surface": {"adsorbate O (which had bonds to 1 C) to surface Mg (which had bonds to 5 O)": {"ang": [2.46, 2.46], "bond_index_ICOBI": [0.06, 0.06]}}, "height_of_its_lowest_O_over_the_outermost_Mg_and_O_ang": 2.48, "largest_move_in_the_slab_but_for_H_ang": {"Mg": 0.04}, "shortest_distance_to_its_periodic_images_ang": 6.51}, "parts_of_the_energy_eV": {"straining_the_slab": 0.04, "straining_the_adsorbate": 0.01, "joining_the_two_in_those_shapes": -0.84}, "rVV10's_term_within_the_whole_eV": -0.4, "bader_charges_e": {"net_on_the_adsorbate's_atoms": -0.08, "at_its_closest_bonds_before_and_after": {"adsorbate O (which had bonds to 1 C)": [-1.19, -1.24], "surface Mg (which had bonds to 5 O)": [1.74, 1.75]}}, "dipole_of_the_free_adsorbate_debye": 3.1, "shift_of_the_vacuum_level_on_adsorption_eV": -0.61, "other_relaxed_structures": [{"binding": "Its O is near enough to the surface's Mg for a long or partial bond.", "closest_bonds": ["adsorbate O (which had bonds to 1 C) to surface Mg (which had bonds to 5 O), 2.64 Å"], "energy_from_the_same_zero_eV": -0.68}], "structure": {"about": "In Å, from the slab's nearest atom, with z along the outward normal.", "cell_ang": [[11.866, 0.0, 0.0], [0.0, 11.866, 0.0], [0.0, 0.0, 25.0]], "adsorbate": ["Co 1.70 1.73 3.44", "C 0.25 0.25 3.18", "C 1.35 -0.23 3.94", "C 1.46 0.55 5.15", "C 0.46 1.53 5.11", "C -0.27 1.36 3.88", "H -0.05 -0.09 2.20", "H 2.00 -1.05 3.66", "H 2.20 0.42 5.92", "H 0.29 2.31 5.84", "H -1.09 1.99 3.54", "C 3.30 1.58 2.86", "O 4.38 1.50 2.46", "C 1.58 3.33 2.86", "O 1.50 4.41 2.45"], "nearest_atoms_of_the_slab": ["O 0.00 0.00 0.00", "Mg 1.49 4.47 -0.01", "Mg 4.47 1.49 0.00", "Mg -1.48 -1.48 -0.06", "Mg 1.50 -1.48 -0.07", "Mg -1.48 1.50 -0.06", "Mg 1.50 1.50 -0.02", "O 2.98 2.98 -0.01", "O 2.97 0.00 0.00", "O 0.00 2.97 0.00", "O 2.98 5.95 -0.02", "O 0.00 5.95 -0.02", "O 5.95 2.98 -0.01", "O 5.95 0.00 -0.01", "O 0.01 -2.95 0.00", "O -2.96 0.01 0.00", "Mg 4.46 4.46 -0.05", "Mg -1.47 4.46 -0.05", "Mg 4.46 -1.47 -0.05"]}}, "orbital_levels_from_the_vacuum_eV": {"about": "A thin slab's edges differ from a thick crystal's, and may be those of either face. An empty level within 1.2 eV of the vacuum is left out.", "r²SCAN+rVV10": {"clean_slab_over_the_whole_zone": {"highest_filled": -5.45, "lowest_empty": -1.36}, "free_adsorbate": {"highest_filled": -5.24, "lowest_empty": -2.22}, "with_the_adsorbate_on_the_mesh": {"highest_filled": -4.84, "lowest_empty": -2.18, "shares_of_those_on_the_adsorbate": [0.0, 0.99]}}, "HSE06": {"clean_slab_over_the_whole_zone": {"highest_filled": -6.1, "lowest_empty": -1.22}, "free_adsorbate": {"highest_filled": -5.78, "lowest_empty": -1.35}, "with_the_adsorbate_on_the_mesh": {"highest_filled": -5.56, "lowest_empty": -1.32, "shares_of_those_on_the_adsorbate": [0.0, 0.99]}}}, "runs_below": "They are those on the slab with its adsorbate, and any that ran out of memory. The references' had like inputs, and are left out with their warnings. The first steps were stopped after six on purpose, which the DFT code can call a failure.", "run_times": ["relaxations with a learned potential, and not DFT (111 atoms): 44 s on one shared H100.", "search for poses with the learned potential PET-MAD-S 1.6.0 and D3, 2 runs (111 atoms): 1,339 to 1,534 s each on 16 vCPUs (AMD EPYC).", "r²SCAN+rVV10 first steps from several poses in the DFT code, 4 runs (111 atoms): 250 to 392 s each on 8 vCPUs (AMD EPYC).", "r²SCAN+rVV10 relaxation, 6 runs (111 atoms): 39 to 586 s each on 8 vCPUs (AMD EPYC, Intel Xeon).", "r²SCAN+rVV10 single point, 2 runs (111 atoms): 227 to 316 s each on 8 vCPUs (AMD EPYC).", "rev-vdW-DF2 and RPBE single points (111 atoms): 95 s on 8 vCPUs (Intel Xeon).", "HSE06 single point (111 atoms): 510 s on 8 vCPUs (AMD EPYC).", "ωB97M-V single point (111 atoms): 1,032 s on 8 vCPUs (AMD EPYC)."]}